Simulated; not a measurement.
{"formula": "Zr2IrGe2", "space_group": "C2/m", "property": "orbital make-up of the electronic states", "method": {"name": "r²SCAN, with Löwdin's projections of the states", "program": "our DFT code", "known_error": "In our tests on 61 crystals, our DFT code and VASP agreed within 0.05 eV on a centre and 1 point on a share nine times in ten, but another choice of orbitals often changes a share by 10 to 60% of itself, and typically moves a centre by 0.1 eV, or by 0.3 for an early metal's d and 0.7 for a metal's p."}, "notes": ["Our DFT code projects the states on free atoms' orbitals, made orthogonal by Löwdin's method, and our own script averages over energy, so counts and shares are approximate.", "A shell's centre is the mean energy of the middle 80% of its filled states, over all its element's atoms, and its marks are the means around their 10% and 90% points. Its count includes its share of the bonds, so a formally empty shell has one too.", "Energies are from the Fermi level, and states are counted down to −12 eV, or −17 for Zr 4d, Ge 4s and Ge 4p. A shell may have gaps between its marks, so its centre is a mean and needn't be a level. Weight in a distant band can pull a mark far out, and the centre too.", "Densities of states are of both spins, and are converged to about 5%, except beside narrow peaks and in dips. Those at the Fermi level are averaged over about 0.1 eV, so beside a steep edge they take in its tail.", "The rest of the states lies in shells that aren't named, such as most elements' outer s, or in no orbital, as between the atoms. Most metals' empty p shells aren't projected on, so their neighbours' counts and shares take in part of that weight.", "These states are calculated without spin–orbit coupling, which would split Ir 5d."], "values": {"filled_shells": {"Zr 4d": {"electrons_per_atom": 3.0, "centre_eV": -2.37, "lower_mark_eV": -6.4, "upper_mark_eV": -0.3}, "Ir 5d": {"electrons_per_atom": 8.0, "centre_eV": -3.36, "lower_mark_eV": -5.4, "upper_mark_eV": -1.4}, "Ge 4s": {"electrons_per_atom": 1.3, "centre_eV": -9.46, "lower_mark_eV": -11.2, "upper_mark_eV": -4.9}, "Ge 4p": {"electrons_per_atom": 3.0, "centre_eV": -3.66, "lower_mark_eV": -6.6, "upper_mark_eV": -1.1}}, "states_at_the_fermi_level_per_eV_per_atom": 0.51, "mean_states_per_eV_per_atom_in_ranges_from_the_fermi_level": {"−1.5 to 0 eV": 0.56, "−0.3 to 0 eV": 0.6, "0 to 0.3 eV": 0.42, "0 to 1.5 eV": 0.45}, "shares_at_the_fermi_level_percent": {"Zr 4d": 62, "Ir 5d": 19, "Ge 4p": 13, "Ge 4s": 1, "the rest": 6}, "states_at_the_fermi_level_per_eV_per_atom_of_its_element": {"Zr 4d": 0.79, "Ir 5d": 0.47, "Ge 4s": 0.014, "Ge 4p": 0.16}}, "structure": {"cell": {"a": 10.051, "b": 4.06, "c": 9.893, "beta": 116.61}, "sites": [["Zr", "4i", 0.0052, 0, 0.1764], ["Zr", "4i", 0.1843, 0, 0.6132], ["Ir", "4i", 0.2831, 0, 0.1718], ["Ge", "4i", 0.3555, 0, 0.952], ["Ge", "4i", 0.4611, 0, 0.614]], "relaxed_in": "r²SCAN", "starting_structure": "a calculated one from the Alexandria database"}, "ground_state": {"method": "r²SCAN", "program": "our DFT code", "energy_above_hull_meV_per_atom": 45, "magnetic_order": "none"}, "notes_on_the_results": {"notes": ["Within 1.5 eV of the Fermi level the density of states, per eV and atom and averaged over about 0.1 eV, is highest (0.67) at +0.80 eV. Within 1.5 eV of the Fermi level it is lowest (0.29) at +0.45 eV."]}, "run_times": {"this_property": ["Our DFT code, r²SCAN single point with density of states (10 atoms, 10×10×10 k-mesh, 18×18×18 k-mesh for the density of states): 2.1 min on 16 vCPUs (AMD EPYC)."]}}